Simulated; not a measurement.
{"formula": "Al2CrS4", "space_group": "Imma", "property": "plasma frequency and Fermi velocity", "method": {"name": "r²SCAN", "program": "The DFT code and BoltzTraP2 26.3.1", "known_error": "In our tests on 28 metals, its plasma frequencies missed the measured ones by 13% in the median and were mostly too high, most of all in the magnets Fe and FeSn, at 1.7 and 2.6 times the measured."}, "notes": ["BoltzTraP2 interpolated the bands from 13379 irreducible k-points. The sums over the Fermi surface are at 300 K, without spin–orbit coupling. The plasma frequency is Drude's, unscreened. All electrons are taken to have one mean free path λ, which isn't calculated. Correlations that make electrons heavier are left out.", "These are the figures of the magnetic order that is given, and can change much with that order.", "The remaining notes are on the crystal's structure and ground state.", "r²SCAN can give a metal moments that are too large, or that the real one lacks, and can choose the wrong order."], "caution": "Some of these results are doubtful; see the notes after them.", "values": {"plasma_frequency_eV": 0.68, "rms_fermi_velocity_1e5_m_per_s": 2.2, "resistivity_times_mean_free_path_1e-16_ohm_m2": 274, "lowest_plasma_frequency_eV": 0.53, "highest_plasma_frequency_eV": 0.82, "resistivity_times_mean_free_path_along_best_axis_1e-16_ohm_m2": 202, "resistivity_times_mean_free_path_along_worst_axis_1e-16_ohm_m2": 395}, "structure": {"cell": {"a": 6.918, "b": 7.109, "c": 10.378}, "sites": [["Al", "4a", 0, 0, 0], ["Al", "4e", 0, 0.25, 0.6388], ["Cr", "4c", 0.25, 0.25, 0.25], ["S", "8h", 0, 0.0123, 0.2343], ["S", "8i", 0.2394, 0.25, -0.0021]], "relaxed_in": "r²SCAN", "starting_structure": "a calculated one from the Materials Project"}, "ground_state": {"method": "r²SCAN", "program": "dft", "energy_above_hull_meV_per_atom": 33, "magnetic_order": "antiferromagnetic"}, "notes_on_the_results": {"notes": ["The plasma frequency is 0.82 eV along c, 0.65 along a and 0.53 along b, with a root mean square of 0.68. On their own k-mesh, these sums have 0.067 states per eV and atom at the Fermi level.", "The resistivity times λ is 202 × 10⁻¹⁶ Ω m² along c, 286 along a and 395 along b, with a harmonic mean of 274.", "These figures aren't quite converged: between the two densest k-meshes that were used, the lowest, the middle and the highest plasma frequency differ by 0.01, 0.02 and 0.03 eV, and their root mean square by 3%.", "In this method it has few carriers, whose number rests on a slight overlap of the bands, so these figures are only rough.", "The remaining notes are on the crystal's structure and ground state.", "Learned potentials relaxed some other structures of this formula and put them higher, and DFT didn't calculate them, so one may still be lower.", "The ground state's bands, in r²SCAN, touch or overlap only slightly, and that functional can close a real gap."]}, "run_times": {"this_property": ["r²SCAN single point with band energies, 28 runs (14 atoms, 144 k-points, spin-polarised): from 20 s (bands at 88 k-points) to 67 s (bands at 1,029 k-points) on 16 vCPUs (AMD EPYC), summing to 19 min.", "BoltzTraP2, band interpolation and Boltzmann transport, 4 runs (14 atoms, 6 bands): from 2 s (88 irreducible k-points) to 13 s (1,692 irreducible k-points) on 4 vCPUs (AMD EPYC), summing to 22 s.", "BoltzTraP2, band interpolation and Boltzmann transport, 2 runs (14 atoms, 6 bands): 59 s (5,110 irreducible k-points) and 9.3 min (13,379 irreducible k-points) on 32 vCPUs.", "Together these used 11 vCPU-hours."]}}